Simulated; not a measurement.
{"formula": "TmOsB2", "space_group": "Pnma", "property": "electric field gradients and quadrupole couplings", "method": {"name": "r²SCAN", "program": "our DFT code", "known_error": "These runs use's own PAW data, which differ from the ground state's."}, "notes": ["The gradients are for atoms at rest. Vzz is the tensor's principal value of largest size. A coupling is the size of eQVzz/h, for the isotope's tabulated quadrupole moment Q (Stone, IAEA, INDC(NDS)-0833, 2021).", "Spin–orbit coupling is left out, which can move the gradients at and beside Os. In our tests it moved some heavy elements' by next to nothing, and Bi's in Bi₂Se₃ by over half.", "We haven't compared a gradient at Os with measurement, so the known error doesn't cover it.", "In our tests on five metals of lanthanides with 4f in the core, each relaxed in both codes, our DFT code's and VASP's gradients at atoms other than the lanthanide and Pt differed by up to a quarter, and small ones and their asymmetries by more.", "Any hyperfine field from the 4f moments of Tm is left out.", "The remaining notes are on the crystal's structure and ground state.", "Tm is calculated as trivalent, with its 4f electrons held in the core, so their moment and levels are left out. Its PAW file is pslibrary's, regenerated with an added f projector that was set by agreement with VASP.", "The ground state's values with spin–orbit coupling are our DFT code's without it, plus the changes that VASP finds in r²SCAN, since our DFT code can't add it with our PAW files that hold 4f electrons in the core."], "caution": "Some of these results are doubtful; see the notes after them.", "structure": {"cell": {"a": 5.812, "b": 5.257, "c": 6.313}, "sites": [["Tm", "4c", 0.0096, 0.25, 0.1664], ["Os", "4c", 0.1772, 0.25, 0.6809], ["B", "8d", 0.1393, 0.5817, 0.4618]], "relaxed_in": "r²SCAN", "starting_structure": "a calculated one from the Materials Project"}, "values": {"sites": {"Tm": {"Vzz_1e21_V_per_m2": null}, "Os": {"Vzz_1e21_V_per_m2": 16.9, "asymmetry": 0.69, "Vzz_axis": "at 50° to its shortest bond (to B)", "isotope": "189Os", "quadrupole_coupling_size_MHz": 352, "highest_NQR_line_MHz": 190}, "B": {"Vzz_1e21_V_per_m2": 0.38, "asymmetry": 0.92, "isotope": "11B", "quadrupole_coupling_size_MHz": 0.376, "highest_NQR_line_MHz": 0.213}}}, "ground_state": {"method": "r²SCAN", "program": "our DFT code", "energy_above_hull_meV_per_atom": 0, "magnetic_order_without_4f_moments": "none"}, "notes_on_the_results": {"notes": ["In 10²¹ V/m², Vzz comes out as +7.23 (asymmetry 0.17) at Tm. That isn't given as a value, since the 4f electrons are frozen as a round shell, which leaves out their own gradient.", "By Löwdin's projections in our DFT code, Os's d orbitals hold 6.80 electrons, and dxy + dx²−y² − (dxz + dyz)/2 − dz² is −0.20, with z along the axis of Vzz. These counts move charge from anions to cations, so they compare only between sites with like neighbours, and to about 0.03 electron. A positive imbalance makes Vzz more positive, but uneven p orbitals, which aren't counted, often outweigh it.", "At B, a coarser mesh of k-points may change the gradient by up to a quarter, or by 0.04 × 10²¹ V/m² where it is small.", "Where the asymmetry is near 1, Vzz's sign and axis say little."]}, "run_times": {"this_property": ["Our DFT code, r²SCAN single point with electric field gradients (16 atoms, 1,008 k-points): 86 s on 4 vCPUs (Intel Xeon).", "Our DFT code, r²SCAN single point with electric field gradients on a coarser k-mesh as a check (16 atoms, 490 k-points): 43 s on 4 vCPUs (Intel Xeon).", "Our DFT code, r²SCAN single point (16 atoms, 490 k-points): 12 s on 16 vCPUs (AMD EPYC).", "Together these used 12 vCPU-minutes."]}}